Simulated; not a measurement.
{"formula": "Ca3AgSn12", "space_group": "P4/mmm", "property": "Bader charges", "method": {"name": "r²SCAN, with Bader's analysis of the density", "program": "our DFT code", "known_error": "In our tests on over 100 crystals, our DFT code's and VASP's mean charges of an element differed by 0.01 e in the median, and by about 0.3 e at most, in perchlorates, where our DFT code's match a calculation with all the electrons."}, "notes": ["Sites are numbered by element in the order of the structure's list, and are given only where an element's atoms differ by 0.05 e or more.", "A Bader charge is not an oxidation state: in a salt it's usually smaller, and in an alloy it also counts how the atoms share the space.", "Our own script averages the atoms' charges, and gives any maximum of the density on a bond between two like atoms of a non-metal or metalloid to those atoms.", "Electrons between the atoms, as in an electride, count as an atom's unless the density has a maximum there.", "The values leave out spin–orbit coupling.", "The remaining notes are on the crystal's structure and ground state.", "r²SCAN puts grey tin, the reference for Sn, about 0.1 eV per atom too far below white tin, the metal (against the real difference in Mehl et al., arXiv:2010.07168). So a metal's formation energy can be about 0.1 eV too high for each Sn atom, as our fit to measured intermetallics also finds, with a wide scatter. That changes its energy above the hull only where elemental Sn is a competing phase."], "values": {"mean_charges_e": {"Ca": 1.33, "Ag": -0.01, "Sn": -0.33}, "charges_of_unlike_sites_e": {"Sn1": -0.45, "Sn2": 0.01, "Sn3": -0.49, "Sn4": -0.45, "Sn5": -0.19}, "mean_basin_volumes_Å3": {"Ca": 14.5, "Ag": 21.3, "Sn": 29.7}}, "structure": {"cell": {"a": 4.719, "c": 18.901}, "sites": [["Ca", "1a", 0, 0, 0], ["Ca", "2g", 0, 0, 0.2495], ["Ag", "1b", 0, 0, 0.5], ["Sn", "1c", 0.5, 0.5, 0], ["Sn", "1d", 0.5, 0.5, 0.5], ["Sn", "2h", 0.5, 0.5, 0.254], ["Sn", "4i", 0, 0.5, 0.1258], ["Sn", "4i", 0, 0.5, 0.382]], "relaxed_in": "r²SCAN", "starting_structure": "a calculated one from the Alexandria database"}, "ground_state": {"method": "r²SCAN", "program": "our DFT code", "energy_above_hull_meV_per_atom": 122, "magnetic_order": "none"}, "run_times": {"this_property": ["Our DFT code, r²SCAN single point with Bader charges (16 atoms, 512 k-points): 26 s on 16 vCPUs (AMD EPYC)."]}}